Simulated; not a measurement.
{"material": "amorphous Ge₀.₈Sc₀.₂O₁.₉ on 4H-SiC", "family": "amorphous insulators on GaN and silicon carbide", "design": {"channel": "4H-SiC", "host": "Ge", "guest": "Sc", "share": 0.2, "nitrogen": 0}, "what": "one periodic stack of amorphous Ge₀.₈Sc₀.₂O₁.₉ and 4H-SiC(0001), with two interfaces", "formula": "Sc8C120Ge32H24O88Si120", "method": "Quenched from the melt with the learned potential PET-MAD, and partly relaxed in r²SCAN with the channel's inner planes held. The barriers use this stack's line-up, HSE06 edges for the channel, and dielectric-dependent PBE0 edges for the vibrating glass. The channel is two mirrored halves, whose backs are capped with hydrogen and face each other across a gap.", "check_against_measurements": {"summary": "Barriers for holes were compared with 18 photoemission values from three groups, mostly of simple oxides on GaN. A change of insulator within one group's values was 0.63 eV off, against 1.03 eV for predicting no change, but among the metal oxides alone it was hardly better than predicting no change. Barriers for electrons failed the same check (1.6 eV off, no better than no change), and oxynitrides, the interface's own dipole and the other properties are unchecked.", "properties": {"barrier for holes": {"bar": "missed, with an error in a change of 0.63 eV, where 0.5 was allowed and predicting no change gives 1.03", "least_change_taken_as_resolved": "0.65 eV"}}, "failed": {"barrier for electrons": "an error in a change of 1.63 eV, against a bar of 0.50 and 1.60 for predicting no change"}}, "known_limit": "Against 12 measured cases on GaN and SiC, ten of this method's conduction edges were within about 0.8 eV, as often high as low. MgO's was about 3 eV too low, and that of an oxide of Al and Ti 1.5 eV too high. So a change in the barrier for electrons between insulators was no better than predicting none.", "caveats": ["By our own rule, a cell is partly crystallised if its cations' strongest Bragg peak is over half a perfect crystal's. Glassy ones have 0.15 to 0.4 of it, and some lie between.", "The hybrid's gaps of these glasses can miss those of real films by about 2 eV either way. Silica's is 9.9 eV against a measured 8.9 (Afanas'ev and Stesmans, 2000), and MgO's barriers on GaN are 2.3 eV for holes and 0.1 for electrons, against a measured 1.2 and 2.8 (Supardan and colleagues, 2019)."], "quench_ps": 13.8, "partly_crystallised": false, "strongest_bragg_peak_of_the_cations": 0.354, "barriers_ev": {"electrons": -0.059, "holes": 3.209}, "r2scan_gap_at_one_k_point_ev": 2.135, "largest_force_left_ev_angstrom": 0.434, "structure_from_learned_potential": {"lattice_angstrom": [[9.228, 5.328, 0.0], [-9.228, 5.328, 0.0], [0.0, 0.0, 48.517]], "sites_fractional": [["Si", 0.9991, 0.4995, 0.5639], ["Si", 0.1653, 0.837, 0.5653], ["Si", 0.9954, 0.9954, 0.5644], ["Si", 0.1643, 0.3356, 0.5641], ["Si", 0.3316, 0.666, 0.5647], ["Si", 0.3285, 0.1637, 0.562], ["Si", 0.4894, 0.4875, 0.5662], ["Si", 0.6648, 0.8301, 0.5667], ["Si", 0.4991, 0.0064, 0.5661], ["Si", 0.6647, 0.3327, 0.5634], ["Si", 0.8314, 0.6627, 0.5666], ["Si", 0.8318, 0.1655, 0.5638], ["C", 0.166, 0.6691, 0.552], ["C", 0.332, 0.9988, 0.5511], ["C", 0.1614, 0.1664, 0.5515], ["C", 0.3318, 0.4997, 0.5513], ["C", 0.5, 0.8361, 0.554], ["C", 0.4969, 0.3298, 0.5507], ["C", 0.6616, 0.6605, 0.5542], ["C", 0.8294, 0.9961, 0.5522], ["C", 0.6657, 0.1663, 0.5513], ["C", 0.8324, 0.4998, 0.552], ["C", 0.9958, 0.8293, 0.5519], ["C", 0.9979, 0.3324, 0.551], ["Si", 0.1666, 0.6675, 0.5132], ["Si", 0.3333, 0.9993, 0.5127], ["Si", 0.1653, 0.1667, 0.5127], ["Si", 0.3334, 0.5, 0.5129], ["Si", 0.5002, 0.8342, 0.5139], ["Si", 0.4995, 0.3331, 0.5125], ["Si", 0.6657, 0.6655, 0.5141], ["Si", 0.8323, 0.9987, 0.5132], ["Si", 0.6661, 0.1663, 0.5128], ["Si", 0.8334, 0.5006, 0.513], ["Si", 0.9989, 0.832, 0.5132], ["Si", 0.9998, 0.3332, 0.5126], ["C", 0.1667, 0.5, 0.5001], ["C", 0.3333, 0.8333, 0.5001], ["C", 0.1667, 1.0, 0.5001], ["C", 0.3333, 0.3333, 0.5001], ["C", 0.5, 0.6667, 0.5001], ["C", 0.5, 0.1667, 0.5001], ["C", 0.6667, 0.5, 0.5001], ["C", 0.8333, 0.8333, 0.5001], ["C", 0.6667, 1.0, 0.5001], ["C", 0.8333, 0.3333, 0.5001], ["C", 0.0, 0.6667, 0.5001], ["C", 0.0, 0.1667, 0.5001], ["Si", 0.1667, 0.5, 0.461], ["Si", 0.3333, 0.8333, 0.461], ["Si", 0.1667, 1.0, 0.461], ["Si", 0.3333, 0.3333, 0.461], ["Si", 0.5, 0.6667, 0.461], ["Si", 0.5, 0.1667, 0.461], ["Si", 0.6667, 0.5, 0.461], ["Si", 0.8333, 0.8333, 0.461], ["Si", 0.6667, 1.0, 0.461], ["Si", 0.8333, 0.3333, 0.461], ["Si", 0.0, 0.6667, 0.461], ["Si", 0.0, 0.1667, 0.461], ["C", 0.1667, 0.6667, 0.448], ["C", 0.3333, 0.0, 0.448], ["C", 0.1667, 0.1667, 0.448], ["C", 0.3333, 0.5, 0.448], ["C", 0.5, 0.8333, 0.448], ["C", 0.5, 0.3333, 0.448], ["C", 0.6667, 0.6667, 0.448], ["C", 0.8333, 0.0, 0.448], ["C", 0.6667, 0.1667, 0.448], ["C", 0.8333, 0.5, 0.448], ["C", 0.0, 0.8333, 0.448], ["C", 0.0, 0.3333, 0.448], ["Si", 0.1667, 0.6667, 0.4091], ["Si", 0.3333, 0.0, 0.4091], ["Si", 0.1667, 0.1667, 0.4091], ["Si", 0.3333, 0.5, 0.4091], ["Si", 0.5, 0.8333, 0.4091], ["Si", 0.5, 0.3333, 0.4091], ["Si", 0.6667, 0.6667, 0.4091], ["Si", 0.8333, 0.0, 0.4091], ["Si", 0.6667, 0.1667, 0.4091], ["Si", 0.8333, 0.5, 0.4091], ["Si", 0.0, 0.8333, 0.4091], ["Si", 0.0, 0.3333, 0.4091], ["C", 1.0, 0.5, 0.3963], ["C", 0.1667, 0.8333, 0.3963], ["C", 0.0, 0.0, 0.3963], ["C", 0.1667, 0.3333, 0.3963], ["C", 0.3333, 0.6667, 0.3963], ["C", 0.3333, 0.1667, 0.3963], ["C", 0.5, 0.5, 0.3963], ["C", 0.6667, 0.8333, 0.3963], ["C", 0.5, 1.0, 0.3963], ["C", 0.6667, 0.3333, 0.3963], ["C", 0.8333, 0.6667, 0.3963], ["C", 0.8333, 0.1667, 0.3963], ["Si", 1.0, 0.5, 0.3573], ["Si", 0.1667, 0.8333, 0.3573], ["Si", 0.0, 0.0, 0.3573], ["Si", 0.1667, 0.3333, 0.3573], ["Si", 0.3333, 0.6667, 0.3573], ["Si", 0.3333, 0.1667, 0.3573], ["Si", 0.5, 0.5, 0.3573], ["Si", 0.6667, 0.8333, 0.3573], ["Si", 0.5, 1.0, 0.3573], ["Si", 0.6667, 0.3333, 0.3573], ["Si", 0.8333, 0.6667, 0.3573], ["Si", 0.8333, 0.1667, 0.3573], ["C", 0.1667, 0.6667, 0.3443], ["C", 0.3333, 0.0, 0.3443], ["C", 0.1667, 0.1667, 0.3443], ["C", 0.3333, 0.5, 0.3443], ["C", 0.5, 0.8333, 0.3443], ["C", 0.5, 0.3333, 0.3443], ["C", 0.6667, 0.6667, 0.3443], ["C", 0.8333, 0.0, 0.3443], ["C", 0.6667, 0.1667, 0.3443], ["C", 0.8333, 0.5, 0.3443], ["C", 0.0, 0.8333, 0.3443], ["C", 0.0, 0.3333, 0.3443], ["H", 0.1667, 0.6667, 0.3222], ["H", 0.3333, 0.0, 0.3222], ["H", 0.1667, 0.1667, 0.3222], ["H", 0.3333, 0.5, 0.3222], ["H", 0.5, 0.8333, 0.3222], ["H", 0.5, 0.3333, 0.3222], ["H", 0.6667, 0.6667, 0.3222], ["H", 0.8333, 0.0, 0.3222], ["H", 0.6667, 0.1667, 0.3222], ["H", 0.8333, 0.5, 0.3222], ["H", 0.0, 0.8333, 0.3222], ["H", 0.0, 0.3333, 0.3222], ["Si", 0.0072, 0.505, 0.9999], ["Si", 0.1679, 0.8377, 0.0007], ["Si", 0.0028, 0.0129, 0.9979], ["Si", 0.1747, 0.3374, 0.0012], ["Si", 0.3303, 0.6671, 0.0006], ["Si", 0.3371, 0.1676, 0.0005], ["Si", 0.5048, 0.5065, 0.9989], ["Si", 0.6612, 0.8307, 0.9982], ["Si", 0.5011, 0.0014, 0.0017], ["Si", 0.6676, 0.3381, 0.0013], ["Si", 0.8372, 0.6711, 0.9988], ["Si", 0.8309, 0.1748, 0.9978], ["C", 0.1674, 0.6714, 0.0138], ["C", 0.3346, 0.0017, 0.0141], ["C", 0.1703, 0.1693, 0.0131], ["C", 0.3376, 0.5045, 0.0135], ["C", 0.4989, 0.8333, 0.0131], ["C", 0.5001, 0.3378, 0.0127], ["C", 0.6702, 0.6703, 0.0125], ["C", 0.8303, 0.0039, 0.0102], ["C", 0.6673, 0.1699, 0.0134], ["C", 0.8383, 0.5041, 0.0129], ["C", 0.0019, 0.8421, 0.0116], ["C", 0.0029, 0.335, 0.0121], ["Si", 0.1666, 0.6675, 0.0522], ["Si", 0.3333, 0.0001, 0.0524], ["Si", 0.1671, 0.1666, 0.0519], ["Si", 0.3345, 0.5008, 0.052], ["Si", 0.4999, 0.8329, 0.0518], ["Si", 0.4997, 0.3344, 0.0517], ["Si", 0.6673, 0.6674, 0.0513], ["Si", 0.8325, 0.0006, 0.0506], ["Si", 0.6673, 0.1672, 0.052], ["Si", 0.8345, 0.501, 0.0517], ["Si", 0.0, 0.8353, 0.0512], ["Si", 0.9999, 0.3332, 0.0514], ["C", 0.1667, 0.5, 0.0648], ["C", 0.3333, 0.8333, 0.0648], ["C", 0.1667, 1.0, 0.0648], ["C", 0.3333, 0.3333, 0.0648], ["C", 0.5, 0.6667, 0.0648], ["C", 0.5, 0.1667, 0.0648], ["C", 0.6667, 0.5, 0.0648], ["C", 0.8333, 0.8333, 0.0648], ["C", 0.6667, 1.0, 0.0648], ["C", 0.8333, 0.3333, 0.0648], ["C", 0.0, 0.6667, 0.0648], ["C", 0.0, 0.1667, 0.0648], ["Si", 0.1667, 0.5, 0.1038], ["Si", 0.3333, 0.8333, 0.1038], ["Si", 0.1667, 1.0, 0.1038], ["Si", 0.3333, 0.3333, 0.1038], ["Si", 0.5, 0.6667, 0.1038], ["Si", 0.5, 0.1667, 0.1038], ["Si", 0.6667, 0.5, 0.1038], ["Si", 0.8333, 0.8333, 0.1038], ["Si", 0.6667, 1.0, 0.1038], ["Si", 0.8333, 0.3333, 0.1038], ["Si", 0.0, 0.6667, 0.1038], ["Si", 0.0, 0.1667, 0.1038], ["C", 0.1667, 0.6667, 0.1168], ["C", 0.3333, 0.0, 0.1168], ["C", 0.1667, 0.1667, 0.1168], ["C", 0.3333, 0.5, 0.1168], ["C", 0.5, 0.8333, 0.1168], ["C", 0.5, 0.3333, 0.1168], ["C", 0.6667, 0.6667, 0.1168], ["C", 0.8333, 0.0, 0.1168], ["C", 0.6667, 0.1667, 0.1168], ["C", 0.8333, 0.5, 0.1168], ["C", 0.0, 0.8333, 0.1168], ["C", 0.0, 0.3333, 0.1168], ["Si", 0.1667, 0.6667, 0.1557], ["Si", 0.3333, 0.0, 0.1557], ["Si", 0.1667, 0.1667, 0.1557], ["Si", 0.3333, 0.5, 0.1557], ["Si", 0.5, 0.8333, 0.1557], ["Si", 0.5, 0.3333, 0.1557], ["Si", 0.6667, 0.6667, 0.1557], ["Si", 0.8333, 0.0, 0.1557], ["Si", 0.6667, 0.1667, 0.1557], ["Si", 0.8333, 0.5, 0.1557], ["Si", 0.0, 0.8333, 0.1557], ["Si", 0.0, 0.3333, 0.1557], ["C", 1.0, 0.5, 0.1686], ["C", 0.1667, 0.8333, 0.1686], ["C", 0.0, 0.0, 0.1686], ["C", 0.1667, 0.3333, 0.1686], ["C", 0.3333, 0.6667, 0.1686], ["C", 0.3333, 0.1667, 0.1686], ["C", 0.5, 0.5, 0.1686], ["C", 0.6667, 0.8333, 0.1686], ["C", 0.5, 1.0, 0.1686], ["C", 0.6667, 0.3333, 0.1686], ["C", 0.8333, 0.6667, 0.1686], ["C", 0.8333, 0.1667, 0.1686], ["Si", 1.0, 0.5, 0.2076], ["Si", 0.1667, 0.8333, 0.2076], ["Si", 0.0, 0.0, 0.2076], ["Si", 0.1667, 0.3333, 0.2076], ["Si", 0.3333, 0.6667, 0.2076], ["Si", 0.3333, 0.1667, 0.2076], ["Si", 0.5, 0.5, 0.2076], ["Si", 0.6667, 0.8333, 0.2076], ["Si", 0.5, 1.0, 0.2076], ["Si", 0.6667, 0.3333, 0.2076], ["Si", 0.8333, 0.6667, 0.2076], ["Si", 0.8333, 0.1667, 0.2076], ["C", 0.1667, 0.6667, 0.2206], ["C", 0.3333, 0.0, 0.2206], ["C", 0.1667, 0.1667, 0.2206], ["C", 0.3333, 0.5, 0.2206], ["C", 0.5, 0.8333, 0.2206], ["C", 0.5, 0.3333, 0.2206], ["C", 0.6667, 0.6667, 0.2206], ["C", 0.8333, 0.0, 0.2206], ["C", 0.6667, 0.1667, 0.2206], ["C", 0.8333, 0.5, 0.2206], ["C", 0.0, 0.8333, 0.2206], ["C", 0.0, 0.3333, 0.2206], ["H", 0.1667, 0.6667, 0.2426], ["H", 0.3333, 0.0, 0.2426], ["H", 0.1667, 0.1667, 0.2426], ["H", 0.3333, 0.5, 0.2426], ["H", 0.5, 0.8333, 0.2426], ["H", 0.5, 0.3333, 0.2426], ["H", 0.6667, 0.6667, 0.2426], ["H", 0.8333, 0.0, 0.2426], ["H", 0.6667, 0.1667, 0.2426], ["H", 0.8333, 0.5, 0.2426], ["H", 0.0, 0.8333, 0.2426], ["H", 0.0, 0.3333, 0.2426], ["O", 0.5211, 0.2287, 0.7094], ["O", 0.7961, 0.1335, 0.7264], ["O", 0.3392, 0.1494, 0.9666], ["O", 0.5454, 0.7218, 0.6547], ["O", 0.745, 0.3596, 0.8721], ["O", 0.0305, 0.5165, 0.9663], ["Ge", 0.8043, 0.6959, 0.807], ["O", 0.2569, 0.8057, 0.8665], ["O", 0.7141, 0.0751, 0.8844], ["Ge", 0.9443, 0.2159, 0.7035], ["Ge", 0.9921, 0.9901, 0.8392], ["O", 0.8742, 0.3262, 0.6894], ["Ge", 0.7729, 0.2199, 0.797], ["O", 0.9268, 0.5763, 0.6528], ["O", 0.6913, 0.2133, 0.6433], ["O", 0.4881, 0.5035, 0.6965], ["Ge", 0.8239, 0.1763, 0.632], ["O", 0.351, 0.9597, 0.9181], ["O", 0.7715, 0.0124, 0.6479], ["O", 0.0129, 0.0506, 0.9645], ["Ge", 0.3909, 0.423, 0.777], ["O", 0.6617, 0.3395, 0.9682], ["O", 0.3394, 0.4287, 0.6465], ["Ge", 0.4048, 0.9466, 0.8477], ["O", 0.1693, 0.5869, 0.6451], ["O", 0.6405, 0.5103, 0.6478], ["O", 0.8124, 0.6596, 0.7731], ["O", 0.8315, 0.1601, 0.597], ["O", 0.1986, 0.3442, 0.9676], ["Ge", 0.506, 0.5436, 0.6611], ["O", 0.1808, 0.8474, 0.9662], ["O", 0.8996, 0.3746, 0.8173], ["O", 0.3692, 0.5689, 0.9235], ["O", 0.314, 0.1528, 0.5955], ["O", 0.6695, 0.7461, 0.8121], ["Ge", 0.1154, 0.514, 0.7257], ["O", 0.8133, 0.9356, 0.8525], ["O", 0.6633, 0.2321, 0.7695], ["O", 0.5141, 0.5173, 0.9652], ["O", 0.8355, 0.6548, 0.6005], ["O", 0.2913, 0.6398, 0.7345], ["Ge", 0.7534, 0.2941, 0.9441], ["O", 0.9924, 0.9822, 0.5979], ["Ge", 0.1086, 0.9892, 0.7468], ["Ge", 0.5592, 0.1948, 0.6199], ["O", 0.1682, 0.3525, 0.5983], ["O", 0.1075, 0.8176, 0.7544], ["O", 0.1555, 0.6418, 0.9194], ["Ge", 0.6995, 0.8388, 0.6357], ["O", 0.0797, 0.3427, 0.925], ["Sc", 0.9683, 0.6335, 0.9399], ["O", 0.3571, 0.993, 0.8169], ["Ge", 0.3407, 0.2985, 0.6231], ["O", 0.9369, 0.0214, 0.9109], ["Ge", 0.6701, 0.894, 0.8274], ["Ge", 0.8145, 0.6278, 0.6361], ["O", 0.4494, 0.233, 0.64], ["Ge", 0.1005, 0.203, 0.9413], ["Sc", 0.163, 0.7685, 0.6696], ["Ge", 0.5351, 0.6574, 0.9422], ["O", 0.4031, 0.956, 0.7349], ["O", 0.6356, 0.2268, 0.8216], ["Ge", 0.2033, 0.5208, 0.9407], ["O", 0.3442, 0.9461, 0.6794], ["Ge", 0.5261, 0.3976, 0.718], ["O", 0.5043, 0.0335, 0.5998], ["Sc", 0.9016, 0.6715, 0.7361], ["O", 0.9559, 0.4971, 0.7404], ["Ge", 0.2204, 0.804, 0.9013], ["Sc", 0.7417, 0.9181, 0.8954], ["Sc", 0.0062, 0.9316, 0.6832], ["Sc", 0.4661, 0.1824, 0.7961], ["Ge", 0.9967, 0.4626, 0.6643], ["O", 0.8229, 0.1972, 0.9638], ["O", 0.0524, 0.1592, 0.8235], ["O", 0.4613, 0.4474, 0.5988], ["O", 0.4934, 0.0001, 0.9679], ["O", 0.2863, 0.063, 0.7696], ["O", 0.1733, 0.1532, 0.6355], ["O", 0.914, 0.223, 0.7751], ["O", 0.1693, 0.8611, 0.5987], ["O", 0.9767, 0.0986, 0.6863], ["O", 0.9708, 0.8548, 0.8164], ["O", 0.3181, 0.6544, 0.9672], ["Ge", 0.165, 0.5069, 0.6135], ["O", 0.8521, 0.673, 0.9658], ["O", 0.1112, 0.0168, 0.8657], ["O", 0.448, 0.3514, 0.8024], ["O", 0.0626, 0.8244, 0.9081], ["O", 0.4726, 0.0992, 0.869], ["O", 0.6633, 0.337, 0.5967], ["O", 0.516, 0.8633, 0.8449], ["O", 0.4075, 0.3471, 0.7457], ["O", 0.6659, 0.8242, 0.6005], ["O", 0.0171, 0.7638, 0.698], ["O", 0.6085, 0.1882, 0.9218], ["Sc", 0.7532, 0.3097, 0.7316], ["O", 0.1147, 0.576, 0.692], ["Ge", 0.1399, 0.9936, 0.6177], ["O", 0.1004, 0.8915, 0.6488], ["Ge", 0.2936, 0.899, 0.7649], ["O", 0.2111, 0.3823, 0.7821], ["O", 0.9914, 0.3251, 0.642], ["O", 0.8549, 0.4449, 0.9242], ["O", 0.8314, 0.7954, 0.6486], ["O", 0.7719, 0.5572, 0.8307], ["Ge", 0.0625, 0.2184, 0.7898], ["Ge", 0.3692, 0.0472, 0.7082], ["Ge", 0.6387, 0.1834, 0.8867], ["O", 0.101, 0.3435, 0.7217], ["O", 0.6331, 0.8124, 0.9649], ["O", 0.2052, 0.0567, 0.7144], ["O", 0.7125, 0.481, 0.7244], ["O", 0.6488, 0.7318, 0.9139], ["O", 0.6056, 0.851, 0.7457], ["O", 0.0345, 0.0736, 0.7678], ["Ge", 0.0819, 0.0005, 0.9016], ["O", 0.36, 0.7992, 0.7814], ["O", 0.3209, 0.6529, 0.5982], ["Sc", 0.8035, 0.9875, 0.7522], ["O", 0.2083, 0.1504, 0.9206], ["Ge", 0.4365, 0.7267, 0.7576], ["Ge", 0.3448, 0.9994, 0.9527], ["Ge", 0.7702, 0.3957, 0.8372], ["O", 0.4782, 0.6076, 0.7739], ["O", 0.9238, 0.8942, 0.7313], ["O", 0.0099, 0.4967, 0.5973], ["O", 0.72, 0.0254, 0.8012]]}, "structure_after_r2scan": {"lattice_angstrom": [[9.228, 5.328, 0.0], [-9.228, 5.328, 0.0], [0.0, 0.0, 48.517]], "sites_fractional": [["Si", 0.9998, 0.4969, 0.5643], ["Si", 0.1651, 0.8321, 0.5644], ["Si", 0.9961, 0.9922, 0.5647], ["Si", 0.1644, 0.3324, 0.5645], ["Si", 0.3321, 0.6636, 0.5646], ["Si", 0.3281, 0.1604, 0.5621], ["Si", 0.489, 0.4839, 0.5669], ["Si", 0.6647, 0.8272, 0.5667], ["Si", 0.4985, 0.0024, 0.5656], ["Si", 0.6658, 0.3292, 0.5641], ["Si", 0.8314, 0.6588, 0.5664], ["Si", 0.8314, 0.162, 0.5643], ["C", 0.1661, 0.6655, 0.5518], ["C", 0.3318, 0.9963, 0.5509], ["C", 0.1617, 0.1639, 0.5518], ["C", 0.3322, 0.4969, 0.5517], ["C", 0.5002, 0.8331, 0.5539], ["C", 0.4978, 0.3271, 0.5514], ["C", 0.6615, 0.6578, 0.5547], ["C", 0.83, 0.9935, 0.5526], ["C", 0.6661, 0.1636, 0.5516], ["C", 0.8325, 0.4964, 0.5523], ["C", 0.9953, 0.8263, 0.5518], ["C", 0.9975, 0.3293, 0.5516], ["Si", 0.1665, 0.6667, 0.513], ["Si", 0.3334, 0.9992, 0.5125], ["Si", 0.1653, 0.1665, 0.5128], ["Si", 0.3334, 0.4994, 0.5131], ["Si", 0.5003, 0.8337, 0.5137], ["Si", 0.4997, 0.3326, 0.5128], ["Si", 0.6655, 0.6647, 0.5141], ["Si", 0.8325, 0.9984, 0.5133], ["Si", 0.6663, 0.166, 0.5129], ["Si", 0.8335, 0.4997, 0.5131], ["Si", 0.9986, 0.8314, 0.5131], ["Si", 0.9996, 0.3326, 0.5128], ["C", 0.1667, 0.5, 0.5001], ["C", 0.3333, 0.8333, 0.5001], ["C", 0.1667, 1.0, 0.5001], ["C", 0.3333, 0.3333, 0.5001], ["C", 0.5, 0.6667, 0.5001], ["C", 0.5, 0.1667, 0.5001], ["C", 0.6667, 0.5, 0.5001], ["C", 0.8333, 0.8333, 0.5001], ["C", 0.6667, 1.0, 0.5001], ["C", 0.8333, 0.3333, 0.5001], ["C", 0.0, 0.6667, 0.5001], ["C", 0.0, 0.1667, 0.5001], ["Si", 0.1667, 0.5, 0.461], ["Si", 0.3333, 0.8333, 0.461], ["Si", 0.1667, 1.0, 0.461], ["Si", 0.3333, 0.3333, 0.461], ["Si", 0.5, 0.6667, 0.461], ["Si", 0.5, 0.1667, 0.461], ["Si", 0.6667, 0.5, 0.461], ["Si", 0.8333, 0.8333, 0.461], ["Si", 0.6667, 1.0, 0.461], ["Si", 0.8333, 0.3333, 0.461], ["Si", 0.0, 0.6667, 0.461], ["Si", 0.0, 0.1667, 0.461], ["C", 0.1667, 0.6667, 0.448], ["C", 0.3333, 0.0, 0.448], ["C", 0.1667, 0.1667, 0.448], ["C", 0.3333, 0.5, 0.448], ["C", 0.5, 0.8333, 0.448], ["C", 0.5, 0.3333, 0.448], ["C", 0.6667, 0.6667, 0.448], ["C", 0.8333, 0.0, 0.448], ["C", 0.6667, 0.1667, 0.448], ["C", 0.8333, 0.5, 0.448], ["C", 0.0, 0.8333, 0.448], ["C", 0.0, 0.3333, 0.448], ["Si", 0.1667, 0.6667, 0.4091], ["Si", 0.3333, 0.0, 0.4091], ["Si", 0.1667, 0.1667, 0.4091], ["Si", 0.3333, 0.5, 0.4091], ["Si", 0.5, 0.8333, 0.4091], ["Si", 0.5, 0.3333, 0.4091], ["Si", 0.6667, 0.6667, 0.4091], ["Si", 0.8333, 0.0, 0.4091], ["Si", 0.6667, 0.1667, 0.4091], ["Si", 0.8333, 0.5, 0.4091], ["Si", 0.0, 0.8333, 0.4091], ["Si", 0.0, 0.3333, 0.4091], ["C", 1.0, 0.5, 0.3963], ["C", 0.1667, 0.8333, 0.3963], ["C", 0.0, 0.0, 0.3963], ["C", 0.1667, 0.3333, 0.3963], ["C", 0.3333, 0.6667, 0.3963], ["C", 0.3333, 0.1667, 0.3963], ["C", 0.5, 0.5, 0.3963], ["C", 0.6667, 0.8333, 0.3963], ["C", 0.5, 1.0, 0.3963], ["C", 0.6667, 0.3333, 0.3963], ["C", 0.8333, 0.6667, 0.3963], ["C", 0.8333, 0.1667, 0.3963], ["Si", 1.0, 0.5, 0.3573], ["Si", 0.1667, 0.8333, 0.3573], ["Si", 0.0, 0.0, 0.3573], ["Si", 0.1667, 0.3333, 0.3573], ["Si", 0.3333, 0.6667, 0.3573], ["Si", 0.3333, 0.1667, 0.3573], ["Si", 0.5, 0.5, 0.3573], ["Si", 0.6667, 0.8333, 0.3573], ["Si", 0.5, 1.0, 0.3573], ["Si", 0.6667, 0.3333, 0.3573], ["Si", 0.8333, 0.6667, 0.3573], ["Si", 0.8333, 0.1667, 0.3573], ["C", 0.1667, 0.6667, 0.3443], ["C", 0.3333, 0.0, 0.3443], ["C", 0.1667, 0.1667, 0.3443], ["C", 0.3333, 0.5, 0.3443], ["C", 0.5, 0.8333, 0.3443], ["C", 0.5, 0.3333, 0.3443], ["C", 0.6667, 0.6667, 0.3443], ["C", 0.8333, 0.0, 0.3443], ["C", 0.6667, 0.1667, 0.3443], ["C", 0.8333, 0.5, 0.3443], ["C", 0.0, 0.8333, 0.3443], ["C", 0.0, 0.3333, 0.3443], ["H", 0.1667, 0.6667, 0.3222], ["H", 0.3333, 0.0, 0.3222], ["H", 0.1667, 0.1667, 0.3222], ["H", 0.3333, 0.5, 0.3222], ["H", 0.5, 0.8333, 0.3222], ["H", 0.5, 0.3333, 0.3222], ["H", 0.6667, 0.6667, 0.3222], ["H", 0.8333, 0.0, 0.3222], ["H", 0.6667, 0.1667, 0.3222], ["H", 0.8333, 0.5, 0.3222], ["H", 0.0, 0.8333, 0.3222], ["H", 0.0, 0.3333, 0.3222], ["Si", 0.0079, 0.5029, 0.9998], ["Si", 0.1667, 0.8354, 0.0008], ["Si", 0.0015, 0.0107, 0.9982], ["Si", 0.1747, 0.3365, 0.0019], ["Si", 0.3322, 0.6671, 0.0007], ["Si", 0.3356, 0.1658, 0.0003], ["Si", 0.5045, 0.5061, 0.9987], ["Si", 0.6615, 0.8299, 0.9986], ["Si", 0.5007, 0.9998, 0.0016], ["Si", 0.6662, 0.3344, 0.0003], ["Si", 0.8366, 0.6689, 0.9987], ["Si", 0.8309, 0.1724, 0.9983], ["C", 0.1675, 0.6697, 0.0135], ["C", 0.3339, 0.0002, 0.0139], ["C", 0.1697, 0.1678, 0.0131], ["C", 0.3376, 0.5039, 0.0136], ["C", 0.4993, 0.8331, 0.0132], ["C", 0.5, 0.3364, 0.012], ["C", 0.6705, 0.669, 0.0125], ["C", 0.8304, 0.0024, 0.0105], ["C", 0.6666, 0.1682, 0.0133], ["C", 0.8373, 0.501, 0.0121], ["C", 0.0011, 0.8402, 0.0115], ["C", 0.003, 0.3337, 0.0122], ["Si", 0.1667, 0.6672, 0.0521], ["Si", 0.3332, 0.9998, 0.0523], ["Si", 0.1671, 0.1663, 0.0519], ["Si", 0.3347, 0.5009, 0.0521], ["Si", 0.4998, 0.8329, 0.0519], ["Si", 0.4998, 0.3342, 0.0515], ["Si", 0.6674, 0.667, 0.0513], ["Si", 0.8324, 0.0001, 0.0508], ["Si", 0.667, 0.1668, 0.0519], ["Si", 0.8343, 0.5002, 0.0514], ["Si", 0.9998, 0.835, 0.0512], ["Si", 0.9999, 0.3331, 0.0516], ["C", 0.1667, 0.5, 0.0648], ["C", 0.3333, 0.8333, 0.0648], ["C", 0.1667, 1.0, 0.0648], ["C", 0.3333, 0.3333, 0.0648], ["C", 0.5, 0.6667, 0.0648], ["C", 0.5, 0.1667, 0.0648], ["C", 0.6667, 0.5, 0.0648], ["C", 0.8333, 0.8333, 0.0648], ["C", 0.6667, 1.0, 0.0648], ["C", 0.8333, 0.3333, 0.0648], ["C", 0.0, 0.6667, 0.0648], ["C", 0.0, 0.1667, 0.0648], ["Si", 0.1667, 0.5, 0.1038], ["Si", 0.3333, 0.8333, 0.1038], ["Si", 0.1667, 1.0, 0.1038], ["Si", 0.3333, 0.3333, 0.1038], ["Si", 0.5, 0.6667, 0.1038], ["Si", 0.5, 0.1667, 0.1038], ["Si", 0.6667, 0.5, 0.1038], ["Si", 0.8333, 0.8333, 0.1038], ["Si", 0.6667, 1.0, 0.1038], ["Si", 0.8333, 0.3333, 0.1038], ["Si", 0.0, 0.6667, 0.1038], ["Si", 0.0, 0.1667, 0.1038], ["C", 0.1667, 0.6667, 0.1168], ["C", 0.3333, 0.0, 0.1168], ["C", 0.1667, 0.1667, 0.1168], ["C", 0.3333, 0.5, 0.1168], ["C", 0.5, 0.8333, 0.1168], ["C", 0.5, 0.3333, 0.1168], ["C", 0.6667, 0.6667, 0.1168], ["C", 0.8333, 0.0, 0.1168], ["C", 0.6667, 0.1667, 0.1168], ["C", 0.8333, 0.5, 0.1168], ["C", 0.0, 0.8333, 0.1168], ["C", 0.0, 0.3333, 0.1168], ["Si", 0.1667, 0.6667, 0.1557], ["Si", 0.3333, 0.0, 0.1557], ["Si", 0.1667, 0.1667, 0.1557], ["Si", 0.3333, 0.5, 0.1557], ["Si", 0.5, 0.8333, 0.1557], ["Si", 0.5, 0.3333, 0.1557], ["Si", 0.6667, 0.6667, 0.1557], ["Si", 0.8333, 0.0, 0.1557], ["Si", 0.6667, 0.1667, 0.1557], ["Si", 0.8333, 0.5, 0.1557], ["Si", 0.0, 0.8333, 0.1557], ["Si", 0.0, 0.3333, 0.1557], ["C", 1.0, 0.5, 0.1686], ["C", 0.1667, 0.8333, 0.1686], ["C", 0.0, 0.0, 0.1686], ["C", 0.1667, 0.3333, 0.1686], ["C", 0.3333, 0.6667, 0.1686], ["C", 0.3333, 0.1667, 0.1686], ["C", 0.5, 0.5, 0.1686], ["C", 0.6667, 0.8333, 0.1686], ["C", 0.5, 1.0, 0.1686], ["C", 0.6667, 0.3333, 0.1686], ["C", 0.8333, 0.6667, 0.1686], ["C", 0.8333, 0.1667, 0.1686], ["Si", 1.0, 0.5, 0.2076], ["Si", 0.1667, 0.8333, 0.2076], ["Si", 0.0, 0.0, 0.2076], ["Si", 0.1667, 0.3333, 0.2076], ["Si", 0.3333, 0.6667, 0.2076], ["Si", 0.3333, 0.1667, 0.2076], ["Si", 0.5, 0.5, 0.2076], ["Si", 0.6667, 0.8333, 0.2076], ["Si", 0.5, 1.0, 0.2076], ["Si", 0.6667, 0.3333, 0.2076], ["Si", 0.8333, 0.6667, 0.2076], ["Si", 0.8333, 0.1667, 0.2076], ["C", 0.1667, 0.6667, 0.2206], ["C", 0.3333, 0.0, 0.2206], ["C", 0.1667, 0.1667, 0.2206], ["C", 0.3333, 0.5, 0.2206], ["C", 0.5, 0.8333, 0.2206], ["C", 0.5, 0.3333, 0.2206], ["C", 0.6667, 0.6667, 0.2206], ["C", 0.8333, 0.0, 0.2206], ["C", 0.6667, 0.1667, 0.2206], ["C", 0.8333, 0.5, 0.2206], ["C", 0.0, 0.8333, 0.2206], ["C", 0.0, 0.3333, 0.2206], ["H", 0.1667, 0.6667, 0.2426], ["H", 0.3333, 0.0, 0.2426], ["H", 0.1667, 0.1667, 0.2426], ["H", 0.3333, 0.5, 0.2426], ["H", 0.5, 0.8333, 0.2426], ["H", 0.5, 0.3333, 0.2426], ["H", 0.6667, 0.6667, 0.2426], ["H", 0.8333, 0.0, 0.2426], ["H", 0.6667, 0.1667, 0.2426], ["H", 0.8333, 0.5, 0.2426], ["H", 0.0, 0.8333, 0.2426], ["H", 0.0, 0.3333, 0.2426], ["O", 0.5319, 0.2228, 0.7141], ["O", 0.8219, 0.1471, 0.7346], ["O", 0.3321, 0.1435, 0.9662], ["O", 0.5632, 0.7131, 0.6562], ["O", 0.702, 0.3642, 0.8727], ["O", 0.0363, 0.5148, 0.9657], ["Ge", 0.8086, 0.7056, 0.806], ["O", 0.2678, 0.7956, 0.8661], ["O", 0.7288, 0.0912, 0.8739], ["Ge", 0.9607, 0.2144, 0.7097], ["Ge", 0.0029, 0.9901, 0.8382], ["O", 0.8912, 0.3201, 0.6925], ["Ge", 0.796, 0.2694, 0.7998], ["O", 0.9335, 0.569, 0.6546], ["O", 0.6798, 0.1775, 0.6444], ["O", 0.4934, 0.4905, 0.6986], ["Ge", 0.8255, 0.1614, 0.6329], ["O", 0.3467, 0.9584, 0.9179], ["O", 0.8042, 0.0026, 0.6479], ["O", 0.0094, 0.048, 0.9645], ["Ge", 0.4158, 0.434, 0.7799], ["O", 0.6564, 0.3255, 0.967], ["O", 0.3479, 0.4162, 0.6491], ["Ge", 0.4119, 0.9334, 0.8463], ["O", 0.1776, 0.5678, 0.6468], ["O", 0.6506, 0.4992, 0.6498], ["O", 0.8089, 0.6228, 0.7762], ["O", 0.8292, 0.1545, 0.5976], ["O", 0.2003, 0.3444, 0.968], ["Ge", 0.5159, 0.5322, 0.6629], ["O", 0.1774, 0.8413, 0.9661], ["O", 0.8844, 0.4249, 0.8223], ["O", 0.3531, 0.5497, 0.9241], ["O", 0.3097, 0.1459, 0.5961], ["O", 0.7221, 0.8159, 0.8006], ["Ge", 0.1312, 0.5222, 0.727], ["O", 0.8189, 0.9266, 0.8505], ["O", 0.6929, 0.2692, 0.7704], ["O", 0.5127, 0.5204, 0.965], ["O", 0.8333, 0.6448, 0.6005], ["O", 0.3105, 0.6475, 0.7328], ["Ge", 0.7545, 0.284, 0.9434], ["O", 0.9974, 0.9782, 0.5983], ["Ge", 0.105, 0.9938, 0.7553], ["Ge", 0.5624, 0.1838, 0.62], ["O", 0.1688, 0.3482, 0.599], ["O", 0.1186, 0.8186, 0.7589], ["O", 0.1548, 0.6397, 0.9194], ["Ge", 0.7094, 0.8273, 0.635], ["O", 0.0675, 0.3311, 0.9262], ["Sc", 0.9665, 0.6304, 0.9394], ["O", 0.3701, 0.9782, 0.8137], ["Ge", 0.3422, 0.29, 0.6242], ["O", 0.9147, 0.986, 0.9079], ["Ge", 0.6969, 0.928, 0.825], ["Ge", 0.8209, 0.6114, 0.6357], ["O", 0.4522, 0.2226, 0.6399], ["Ge", 0.1024, 0.203, 0.9428], ["Sc", 0.1678, 0.7796, 0.6772], ["Ge", 0.516, 0.6594, 0.9434], ["O", 0.4214, 0.0101, 0.7548], ["O", 0.6269, 0.2391, 0.8206], ["Ge", 0.1923, 0.513, 0.9416], ["O", 0.3405, 0.9252, 0.6969], ["Ge", 0.5449, 0.3958, 0.7204], ["O", 0.4997, 0.025, 0.5995], ["Sc", 0.9149, 0.6789, 0.7397], ["O", 0.9748, 0.5084, 0.7418], ["Ge", 0.2221, 0.8004, 0.9006], ["Sc", 0.7275, 0.9197, 0.8926], ["Sc", 0.0121, 0.9452, 0.6743], ["Sc", 0.481, 0.1962, 0.789], ["Ge", 0.0073, 0.4564, 0.6655], ["O", 0.825, 0.1938, 0.9643], ["O", 0.0583, 0.1606, 0.8242], ["O", 0.46, 0.4405, 0.5998], ["O", 0.4898, 0.9964, 0.9676], ["O", 0.2418, 0.0543, 0.7827], ["O", 0.1728, 0.1395, 0.6373], ["O", 0.9627, 0.3092, 0.7843], ["O", 0.1695, 0.8512, 0.5978], ["O", 0.9794, 0.0825, 0.6949], ["O", 0.9832, 0.8507, 0.8162], ["O", 0.3252, 0.6556, 0.9668], ["Ge", 0.1687, 0.5052, 0.6135], ["O", 0.8526, 0.6681, 0.9657], ["O", 0.1174, 0.0122, 0.8652], ["O", 0.4733, 0.361, 0.805], ["O", 0.062, 0.8172, 0.9065], ["O", 0.4685, 0.0834, 0.8674], ["O", 0.6688, 0.3302, 0.5979], ["O", 0.5284, 0.8585, 0.8408], ["O", 0.4483, 0.3443, 0.7518], ["O", 0.6625, 0.821, 0.6009], ["O", 0.0158, 0.7962, 0.6984], ["O", 0.6281, 0.1625, 0.9194], ["Sc", 0.7767, 0.3213, 0.7323], ["O", 0.113, 0.5798, 0.6936], ["Ge", 0.1494, 0.9868, 0.6164], ["O", 0.1322, 0.8927, 0.6483], ["Ge", 0.2803, 0.8949, 0.7799], ["O", 0.2399, 0.3958, 0.7856], ["O", 0.9857, 0.3117, 0.6435], ["O", 0.8521, 0.4391, 0.9243], ["O", 0.8458, 0.7856, 0.6465], ["O", 0.734, 0.5804, 0.8337], ["Ge", 0.0763, 0.2428, 0.792], ["Ge", 0.3722, 0.0497, 0.7219], ["Ge", 0.6411, 0.1833, 0.8835], ["O", 0.1237, 0.3548, 0.7236], ["O", 0.6333, 0.8122, 0.9655], ["O", 0.2193, 0.0731, 0.7257], ["O", 0.7332, 0.4895, 0.7237], ["O", 0.6156, 0.7473, 0.9134], ["O", 0.5921, 0.8697, 0.7498], ["O", 0.0305, 0.1085, 0.767], ["Ge", 0.0735, 0.9906, 0.9007], ["O", 0.3236, 0.7545, 0.7845], ["O", 0.3228, 0.6516, 0.5983], ["Sc", 0.7933, 0.9711, 0.759], ["O", 0.1941, 0.1424, 0.92], ["Ge", 0.4304, 0.7259, 0.7604], ["Ge", 0.3398, 0.9938, 0.9529], ["Ge", 0.7304, 0.4138, 0.8382], ["O", 0.4988, 0.615, 0.7721], ["O", 0.9148, 0.8754, 0.7459], ["O", 0.0132, 0.4967, 0.598], ["O", 0.7492, 0.0724, 0.8019]]}, "definitions": "The barrier for holes is the channel's valence edge less the insulator's, and that for electrons is the insulator's conduction edge less the channel's. By our own rule, the glass's valence edge passes over one filled level for every 20 anions, which in oxides usually puts it 0.2 to 0.7 eV under the highest, and with nitrogen can put it further. Its conduction edge passes over up to as many empty levels that are spread over fewer than ten atoms.", "run_times": ["r²SCAN and HSE06 on the channel's crystal (8 atoms): 8 s on 16 vCPUs (Intel Xeon).", "melt, quench and vibrations of the glass with PET-MAD, 6 runs (116 atoms): 2,376 to 3,223 s each on 4 vCPUs (AMD EPYC).", "r²SCAN relaxation of the glass in the DFT code, 6 runs (116 atoms): 226 to 711 s each on 16 vCPUs (AMD EPYC, Intel Xeon).", "levels of the glass in the DFT code, once with HSE06 and twice with dielectric-dependent PBE0, 6 runs (116 atoms): 438 to 780 s each on 16 vCPUs (AMD EPYC).", "melt and quench of the insulator on the channel with PET-MAD, 10 runs (296 atoms): 1,007 to 4,465 s each on 16 vCPUs (AMD EPYC, Intel Xeon).", "r²SCAN relaxation of the stack in the DFT code, 10 runs (392 atoms): 260 to 508 s each on 16 vCPUs (AMD EPYC, Intel Xeon)."]}